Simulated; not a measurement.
{"formula": "C10H13O11Pr", "space_group": "P-1", "property": "surface energy and band edges", "of": {"face": "(0 1 0)", "termination": "2 H (out of H3O), with HO (out of H3O) at 0.42 Å and CH3 at 0.92 Å beneath it as cut"}, "method": {"name": "r²SCAN+rVV10 on a slab, with HSE06 for the band edges that are marked so", "program": "our DFT code", "known_error": "In our tests on ten faces, ionisation energies were on average 0.4 eV off in HSE06 and 0.8 in r²SCAN, and up to 1.1 and 1.7 too low (MgO), and seven faces' affinities 0.3 and 0.4 eV off on average, and up to 0.9 and 1.2; the surface energy is untested."}, "notes": ["Layers, chains or molecules can stay where the learned potential left them, with forces under the limit, so the outer atoms' moves are unsure.", "The cut isn't flat, but goes round some atoms.", "The cut breaks only hydrogen bonds, 5.0 H···O (1.83 to 2.01 Å) per nm², for the two new faces together.", "The band edges leave out the 4f levels of Pr, which may really lie in the gap and set the ionisation energy or the affinity.", "The slab is bare and stoichiometric. A learned potential (PET-OMat) chose its cut and starting positions, from which r²SCAN+rVV10 relaxed it, with its middle held. A reconstruction may have been missed.", "The remaining notes are on the crystal's structure and ground state.", "Pr is calculated as trivalent, with its 4f electrons held in the core, so their moment and levels are left out. Its PAW file is pslibrary's, regenerated with an added f projector that was set by agreement with VASP.", "Pr's filled 4f level can really lie above the anions' bands, and narrow the gap greatly.", "The gap in r²SCAN+rVV10 is usually too narrow, unless a real 4f level lies inside it."], "structure": {"cell": {"a": 8.915, "b": 8.886, "c": 9.7, "alpha": 73.31, "beta": 68.99, "gamma": 68.52}, "sites": [["Pr", "2i", 0.2239, 0.0392, 0.0319], ["H", "2i", 0.0424, 0.8833, 0.3457], ["H", "2i", 0.0601, 0.3693, 0.2705], ["H", "2i", 0.0506, 0.4673, 0.8], ["H", "2i", 0.0709, 0.5838, 0.3631], ["H", "2i", 0.0947, 0.0331, 0.7342], ["H", "2i", 0.1102, 0.5864, 0.5077], ["H", "2i", 0.2509, 0.1333, 0.4961], ["H", "2i", 0.2811, 0.5249, 0.0952], ["H", "2i", 0.2762, 0.7121, 0.2732], ["H", "2i", 0.2892, 0.4763, 0.9273], ["H", "2i", 0.2996, 0.5936, 0.7053], ["H", "2i", 0.4535, 0.7528, 0.1969], ["H", "2i", 0.4211, 0.6609, 0.4351], ["C", "2i", 0.1108, 0.7087, 0.9832], ["C", "2i", 0.2769, 0.5756, 0.9794], ["C", "2i", 0.3288, 0.1952, 0.714], ["C", "2i", 0.3476, 0.195, 0.4523], ["C", "2i", 0.3621, 0.1718, 0.2002], ["C", "2i", 0.4038, 0.2348, 0.5504], ["C", "2i", 0.3978, 0.6531, 0.6632], ["C", "2i", 0.4165, 0.2299, 0.2985], ["C", "2i", 0.4588, 0.6886, 0.7603], ["C", "2i", 0.4672, 0.6913, 0.5095], ["O", "2i", -0.0025, 1.0171, 0.7218], ["O", "2i", 0.016, 0.3285, 0.0066], ["O", "2i", 0.0198, 0.523, 0.7076], ["O", "2i", 0.1046, 0.854, 0.9791], ["O", "2i", 0.1183, 0.6398, 0.4032], ["O", "2i", 0.2072, 0.1922, 0.2258], ["O", "2i", 0.2331, 0.1034, 0.7636], ["O", "2i", 0.339, 0.7785, 0.1893], ["O", "2i", 0.3596, 0.2492, 0.8055], ["O", "2i", 0.413, 0.644, 0.9107], ["O", "2i", 0.4693, 0.0958, 0.0971]], "relaxed_in": "r²SCAN+rVV10", "starting_structure": "a measured one from the Crystallography Open Database", "slab": {"atoms": 210, "thickness_A": 24.4, "surface_cell": {"a": 8.91, "b": 9.7, "gamma": 111.0}}}, "values": {"surface_energy_J_per_m2": 0.2, "cleavage_energy_meV_per_A2": 25.6, "ionisation_energy_eV": 6.11, "electron_affinity_eV": 2.63, "ionisation_energy_hse06_eV": 6.58, "electron_affinity_hse06_eV": 2.29, "gap_at_face_eV": 3.48, "tensile_surface_stress_averaged_over_directions_N_per_m": -0.1, "outer_atoms_move_out_from_slab_middle_A": {"H": {"least": -0.56, "greatest": 0.04}}}, "ground_state": {"method": "r²SCAN+rVV10", "program": "our DFT code", "energy_above_hull_meV_per_atom": 122, "magnetic_order_without_4f_moments": "none"}, "run_times": {"this_property": ["The learned potential PET-OMat, first guess at the structure, which DFT may not use (70 atoms): 22 s on 4 vCPUs (Intel Xeon).", "The learned potential PET-OMat, screening and relaxations of candidate slabs, 6 runs: from 12 s (at most 128 atoms) to 26 min (at most 200 atoms, 8 faces) on 16 vCPUs, summing to 45 min.", "Our DFT code, r²SCAN+rVV10 relaxation in a fixed cell, 6 runs (4 k-points, cell with vacuum): from 64 s (140 atoms, 10 steps) to 1.9 min (210 atoms, 13 steps) on 16 vCPUs, summing to 9.3 min.", "Our DFT code, r²SCAN+rVV10 single point, 12 runs: from 12 s (70 atoms, 3×3×3 k-mesh) to 78 s (210 atoms, 4 k-points, cell with vacuum) on 16 vCPUs, summing to 7.7 min.", "Our DFT code, r²SCAN+rVV10 single point with band energies, 4 runs: from 8 s (70 atoms, 12 k-points, bands at 1 k-point) to 98 s (210 atoms, 9 k-points, bands at 17 k-points, cell with vacuum) on 16 vCPUs (AMD EPYC), summing to 4.5 min.", "Our DFT code, HSE06 single point, 4 runs: from 2.8 min (70 atoms, 12 k-points) to 79 min (140 atoms, 4 k-points, cell with vacuum) on 32 vCPUs (AMD EPYC), summing to 3.6 h.", "Together these used 133 vCPU-hours.", "These runs were for 3 cuts of its faces together."]}}